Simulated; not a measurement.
{"title": "Selective deposition: a molecule's loss from a full layer of Hhfac [hexafluoroacetylacetone (enol)] on amorphous Si₃N₄ with 4.3 NH₂ and 4.3 NH per nm², by H₂ [hydrogen]", "notation": "A star marks what is bound to the surface. Where an atom or a bond is called the face's, it may be the layer's.", "scope": "Only a few sorts of loss were searched, and “the by-product” is whatever leaves the layer. No other isomer of what leaves was searched.", "series": [{"series": "Selective deposition: a molecule's loss from a layer of Hhfac [hexafluoroacetylacetone (enol)] on each surface, by H₂ [hydrogen]", "what_changes": "the surface"}, {"series": "Selective deposition: a molecule's loss from a layer of each inhibitor on amorphous Si₃N₄ with 4.3 NH₂ and 4.3 NH per nm², by H₂ [hydrogen]", "what_changes": "the inhibitor"}, {"series": "Selective deposition: a molecule's loss from a layer of Hhfac [hexafluoroacetylacetone (enol)] on amorphous Si₃N₄ with 4.3 NH₂ and 4.3 NH per nm², by each co-reactant", "what_changes": "the co-reactant"}], "method": {"slab": "The slab was cut from a glass that learned NEP potentials quenched from the melt, and that r²SCAN+rVV10 relaxed to zero stress. Its lower part is held, and the cut bonds there are capped with H. The learned PET-MAD-S 1.6 annealed both the glass and the slab's top, and r²SCAN+rVV10 then chose among several forms. It carries a layer of C₅HO₂F₆ from Hhfac, held by O–Si bonds, in place of some of the face's NH₂ (Hhfac + NH₂* → C₅HO₂F₆* + NH₃), with 2 in the cell, or 1.7 per nm². Learned potentials proposed that packing, and it's full by our own criterion. For each sort of loss up to three molecules were tried, from the half that the potential finds better held (or the nearest pairs, for a disulfide), and the easiest is given. A weaker one may go sooner, and the last ones later. For this record DFT relaxed all but the 39 held atoms of the slab's 127 (Si₃₁C₁₀H₂₆N₄₄O₄F₁₂), in a periodic cell of 10.73 by 10.87 Å at 87° (1.16 nm²) that is 27.5 Å high.", "dft": "Plane-wave PAW DFT, with a cutoff of 570 eV (around which the plane waves fade out), the Γ point alone, Gaussian smearing of 0.01 eV and a dipole correction. Each gas is one molecule in a box, at the same cutoff. Structures were converged on r²SCAN+rVV10's own forces, to 0.03 eV/Å unless a doubt says otherwise, by our optimiser, in which a learned potential only chooses the next point. Each energy is then a single point with a search for lower electronic states, magnetic ones included. The values in HSE06-D3(BJ), optB88-vdW, rev-vdW-DF2 and ωB97M-V are such single points on r²SCAN+rVV10's structures, and not those methods' own minima or saddles.", "search_for_poses": "The bound state is the lowest unreacted one that the searches for reactions met, so only places near the reacting sites were tried.", "search_for_reactions": "The sorts of reaction were chosen by rule, from the molecule's groups and the face's sites. Each was searched with the potential PET-MAD (PET-MAD-S 1.6, learned from r²SCAN without spin), with D3(BJ) added, from many docked starts at a few sites of each kind, by climbing from half-made bonds and by driving them. DFT followed the likeliest paths of the likeliest sorts, going by their tops and by how firmly their products are held. A product is its own path's, and a lower one may lie at another site. A saddle has a negative curvature in DFT, and was followed down on both sides. No barrier was searched for between the gas, the bound state and a path's own start. A lower path, or another reaction altogether, may exist.", "warnings": "The optimiser's points go through the program's interface for dynamics, which can warn of a trajectory's energy whenever the search jumps to an unrelated structure. A real change of electronic state at a given structure shows against its single point, and is then listed as a doubt.", "states": "All of these are r²SCAN+rVV10's, unless a key names another method. An atom's number is its place in the cell, and a bonded neighbour is any atom within about 1.3 times the sum of the covalent radii, which at a saddle can be a mere contact. Energies count from the surface before the step, with any arriving gas far away. An imaginary wavenumber is from DFT's curvature along a direction that the optimiser's model gave, so its size is a lower limit. A slab's gap and edges are those of the whole thin slab at its k-points, surface states and underside included, so they aren't the material's own. Where a molecule has no bound empty level, its LUMO is a state of its box. The dipole is the whole cell's, and is positive where its positive end is on top. Lists of vibrations hold the other atoms still, and so can give a smaller imaginary one. Positions are those of the molecule and the atoms that hold it, with the vacuum along +z."}, "known_errors": ["This method's transition states missed our check against measurements: r²SCAN+rVV10 put 18 of 19, mostly of small molecules on silicon and metals, lower against the gas than experiments do, and was off by 0.38 eV on average (76% of their mean size, or 3.7 decades in a rate at 250 °C), and rev-vdW-DF2 by 0.30 eV (59%). A second check judged r²SCAN+rVV10's mean errors by pass marks that we fixed beforehand. Its measurements are mostly of small molecules, and its desorptions mostly of weakly bound ones, near 200 K. The 55 free-energy barriers to desorption from metals were 22% off, mostly too high, which passes, but is no better than guessing one value for all (rev-vdW-DF2 was 30% off, mostly too low, and misses). Without Au and Ag r²SCAN+rVV10's error is 32%, which would miss. The 31 on bare oxides and graphite were 18% off, which passes (rev-vdW-DF2 was 29% off, and misses). The 20 prefactors of desorption were 1.5 decades off, mostly too high, which only just passes, but is no better than guessing one value for all. The 16 free-energy barriers to a first reaction on metals were 26% off, mostly too low, which misses (rev-vdW-DF2 was 26% off, mostly too low, and misses). The 14 free-energy barriers to a layer's decomposition on metals were 51% off, mostly too high, which misses, and is no better than guessing one value for all (rev-vdW-DF2 was 50% off, and misses). The worst was four times too high, in a perfect layer that left its fragments no free site, and 3 more layers gave no value. The 10 chances that a precursor reacts at a collision were 4.2 decades off, too high in 8, which misses, and is no better than guessing one value for all (rev-vdW-DF2 was 4.0 decades off, too high in 8, and misses). About half of those references are our estimates from the dose that saturates a face, whereas the calculation is for its best site. The 12 chances that H₂ or CH₄ reacts at a collision with a metal were 1.6 decades off, too high in 12, which passes (rev-vdW-DF2 was 1.0 decades off, too high in 10, and passes). The 43 full layers' densities were 27% off, which misses. On metals the outcome was right for 42 of 43 molecules that react on heating, and 18 of 27 that leave whole, which misses. Another 5 of its slowest cases hadn't ended. No rate was checked for a precursor of Mo, Ru or Hf, on a native oxide, or for any precursor on a layer.", "Outside the rates, energies are electronic ones, extrapolated to no smearing, with no zero-point, thermal or entropy terms and no spin–orbit coupling. They hold for this slab and coverage, and the slab's size wasn't varied for this case.", "The layer is one small, perfect patch, and its neighbours' rearranging adds noise to every energy. A molecule beside a gap, a step or an earlier loss may go much sooner. One that has made further bonds to the face or to its neighbours, which this layer leaves out, may go much later.", "These are calculated steps on ideal slabs, and no forecast of whether or where a film grows, even where the methods agree. A rule that we built on such steps called 22 of 50 published cases of selective deposition rightly (44%), where always saying “no selectivity” gets 25.", "The Si₃N₄ slab isn't in its lowest form. The values here count from the slab as it was prepared, unless they say otherwise."], "doubts": ["This is one patch of 1.2 nm² of one glass, whose sites differ from each other and from other patches'. Its top has tetrahedra that share an edge, which may be unusually reactive."], "binding": {"value": {"quantity": "adsorption energy, which is negative where it binds. With its sign turned it's the barrier to desorption, if none lies in the way of adsorption", "eV": {"r²SCAN+rVV10": -0.06, "HSE06-D3(BJ)": -0.06, "optB88-vdW": -0.09, "rev-vdW-DF2": -0.06, "ωB97M-V": -0.07}, "agreement": "The slab's 5 methods with dispersion agree on the sign, and span 0.03 eV, about a value near zero."}, "held_by": "no bond or hydrogen bond, going by distances", "shortest_distances_Å": {"its H to the face's O": 2.67}, "states": {"the surface alone": {"bonded_neighbours_Å": {"O100": "C101 1.22", "F125": "C123 1.33"}, "bader_charges_e": {"O100": -1.15, "F125": -0.67}, "gap_eV": {"r²SCAN+rVV10": 1.54, "HSE06-D3(BJ)": 2.56}, "band_edges_from_the_vacuum_eV": {"r²SCAN+rVV10": {"highest_filled": -5.4, "lowest_empty": -3.86}, "HSE06-D3(BJ)": {"highest_filled": -6.0, "lowest_empty": -3.44}}, "dipole_e_Å": -0.05}, "the free molecule": {"bonded_neighbours_Å": {"H128": "H129 0.74", "H129": "H128 0.74"}, "bader_charges_e": {"H128": 0.0, "H129": 0.0}, "homo_lumo_gap_eV": {"r²SCAN+rVV10": 10.91, "HSE06-D3(BJ)": 11.49}}, "the bound molecule": {"bonded_neighbours_Å": {"O100": "C101 1.22", "F125": "C123 1.33", "H128": "H129 0.74", "H129": "H128 0.74"}, "bader_charges_e": {"O100": -1.16, "F125": -0.67, "H128": 0.0, "H129": 0.0, "sum over the atoms from the gas": 0.0}, "gap_eV": {"r²SCAN+rVV10": 1.52, "HSE06-D3(BJ)": 2.54}, "dipole_e_Å": -0.04}}, "vibrations": {"method": "r²SCAN+rVV10, harmonic, with imaginary wavenumbers written as negative", "moving_atoms": "H2", "zero_point_energy_less_the_reactants_eV": 0.04, "wavenumbers_per_cm": [4406, 247, 194, 113, 81, -40]}, "positions_Å": "O100 3.62 2.02 15.32; C101 3.39 1.03 15.99; C123 -0.83 5.80 16.89; F125 0.44 6.18 16.85; H128 1.89 3.89 17.32; H129 2.58 3.72 17.10"}, "reactions": [{"sort": "the group's replacement by the co-reactant", "equation": "C₅HF₆O₂* + H₂ → Hhfac + H*", "reacting_bonds": {"where_the_path's_search_began": "at a Si atom bonded to three N and one O, for the first molecule that was tried", "bonds_to_form": ["H129–O100", "H128–Si71"], "bonds_to_break": ["H128–H129", "O104–Si71"]}, "outcome": "One saddle was found on the path.", "values": [{"quantity": "barrier, from the bound molecule to the highest saddle", "eV": {"r²SCAN+rVV10": 1.97, "HSE06-D3(BJ)": 2.06, "optB88-vdW": 2.02, "rev-vdW-DF2": 1.93, "ωB97M-V": 2.29}, "agreement": "The slab's 5 methods with dispersion span 0.36 eV, or 18% of r²SCAN+rVV10's value."}, {"quantity": "energy of the highest saddle, from the reactants apart", "eV": {"r²SCAN+rVV10": 1.91, "HSE06-D3(BJ)": 1.99, "optB88-vdW": 1.93, "rev-vdW-DF2": 1.87, "ωB97M-V": 2.22}, "agreement": "The slab's 5 methods with dispersion agree on the sign, and span 0.35 eV, or 18% of r²SCAN+rVV10's value."}, {"quantity": "reaction energy with all the products on the surface, from the reactants apart", "eV": {"r²SCAN+rVV10": 0.53, "HSE06-D3(BJ)": 0.44, "optB88-vdW": 0.53, "rev-vdW-DF2": 0.47, "ωB97M-V": 0.63}, "agreement": "The slab's 5 methods with dispersion agree on the sign, and span 0.19 eV, or 36% of r²SCAN+rVV10's value."}, {"quantity": "reaction energy with the by-product in the gas, from the reactants apart", "eV": {"r²SCAN+rVV10": 1.24, "HSE06-D3(BJ)": 1.07, "optB88-vdW": 1.41, "rev-vdW-DF2": 1.06, "ωB97M-V": 1.39}, "agreement": "The slab's 5 methods with dispersion agree on the sign, and span 0.35 eV, or 28% of r²SCAN+rVV10's value."}, {"quantity": "desorption energy of the by-product, which includes the surface's relaxation afterwards, with no barrier searched for", "eV": {"r²SCAN+rVV10": 0.71, "HSE06-D3(BJ)": 0.63, "optB88-vdW": 0.88, "rev-vdW-DF2": 0.59, "ωB97M-V": 0.76}, "agreement": "The slab's 5 methods with dispersion agree on the sign, and span 0.29 eV, or 41% of r²SCAN+rVV10's value."}], "states": [{"state": "the path's start", "is": "a minimum", "energy_eV": -0.06, "lengths_Å": {"H129–O100": 2.67, "H128–Si71": 4.89, "H128–H129": 0.74, "O104–Si71": 1.69}, "bonded_neighbours_Å": {"Si71": "O104 1.69, N66 1.72, N70 1.76, N58 1.78", "O100": "C101 1.22", "O104": "C103 1.31, Si71 1.69", "H128": "H129 0.74", "H129": "H128 0.74"}, "bader_charges_e": {"Si71": 3.21, "O100": -1.16, "O104": -1.41, "H128": 0.0, "H129": 0.0, "sum over the atoms from the gas": 0.0}, "gap_eV": {"r²SCAN+rVV10": 1.52, "HSE06-D3(BJ)": 2.54}, "dipole_e_Å": -0.04}, {"state": "the saddle", "is": "a saddle", "energy_eV": 1.91, "lengths_Å": {"H129–O100": 1.37, "H128–Si71": 1.71, "H128–H129": 0.88, "O104–Si71": 1.91}, "angles_deg": {"H128–H129–O100": 178, "H129–H128–Si71": 101, "O104–Si71–H128": 72}, "imaginary_wavenumber_per_cm": 531, "bonded_neighbours_Å": {"Si71": "H128 1.71, N70 1.78, N66 1.79, N58 1.81, O104 1.91", "O100": "C101 1.26", "O104": "C103 1.27, Si71 1.91", "H128": "H129 0.88, Si71 1.71", "H129": "H128 0.88"}, "bader_charges_e": {"Si71": 3.15, "O100": -1.14, "O104": -1.32, "H128": -0.44, "H129": 0.37}, "gap_eV": {"r²SCAN+rVV10": 1.48, "HSE06-D3(BJ)": 2.5}, "dipole_e_Å": -0.07}, {"state": "the path's end", "is": "a minimum", "energy_eV": 0.53, "lengths_Å": {"H129–O100": 1.0, "H128–Si71": 1.47, "H128–H129": 2.24, "O104–Si71": 4.07}, "bonded_neighbours_Å": {"Si71": "H128 1.47, N66 1.74, N70 1.79, N58 1.80", "O100": "H129 1.00, C101 1.31", "O104": "C103 1.24", "H128": "Si71 1.47", "H129": "O100 1.00"}, "bader_charges_e": {"Si71": 3.08, "O100": -1.17, "O104": -1.16, "H128": -0.71, "H129": 0.65}, "gap_eV": {"r²SCAN+rVV10": 1.41, "HSE06-D3(BJ)": 2.41}, "dipole_e_Å": 0.06}, {"state": "the surface after the step", "is": "a minimum", "lengths_Å": {"H128–Si71": 1.47}, "bonded_neighbours_Å": {"Si71": "H128 1.47, N66 1.75, N70 1.79, N58 1.81", "H128": "Si71 1.47"}, "bader_charges_e": {"Si71": 3.08, "H128": -0.71}, "gap_eV": {"r²SCAN+rVV10": 1.42, "HSE06-D3(BJ)": 2.43}, "band_edges_from_the_vacuum_eV": {"r²SCAN+rVV10": {"highest_filled": -5.21, "lowest_empty": -3.79}, "HSE06-D3(BJ)": {"highest_filled": -5.81, "lowest_empty": -3.38}}, "dipole_e_Å": 0.08}, {"state": "the leaving gas", "is": "a molecule of C₅H₂O₂F₆", "lengths_Å": {"H129–O100": 1.02}, "bonded_neighbours_Å": {"O100": "H129 1.02, C101 1.30", "O104": "C103 1.24", "H129": "O100 1.02"}, "bader_charges_e": {"O100": -1.16, "O104": -1.15, "H129": 0.65}, "homo_lumo_gap_eV": {"r²SCAN+rVV10": 3.71, "HSE06-D3(BJ)": 4.61}}], "vibrations_at_its_top": {"method": "r²SCAN+rVV10, harmonic, with imaginary wavenumbers written as negative", "moving_atoms": "C5H3F6O2Si", "zero_point_energy_less_the_reactants_eV": 0.16, "wavenumbers_per_cm": [3208, 2462, 1622, 1566, 1519, 1462, 1332, 1261, 1235, 1194, 1182, 1163, 1114, 1102, 1074, 1068, 957, 928, 827, 808, 746, 742, 710, 664, 598, 573, 548, 529, 527, 507, 458, 429, 417, 381, 333, 318, 284, 255, 242, 211, 147, 125, 113, 102, 72, 59, 57, 48, 45, 24, -522]}, "positions_Å": {"the saddle": "N58 -0.24 1.39 12.25; N66 2.19 2.67 12.54; N70 2.35 -0.02 13.33; Si71 1.24 1.36 13.29; O100 3.01 1.57 15.83; C101 2.81 0.41 16.26; C102 1.62 -0.33 16.34; C103 0.42 -0.08 15.68; O104 0.15 0.66 14.69; C105 -0.84 -0.69 16.33; F106 -1.26 0.16 17.30; F107 -0.61 -1.87 16.91; F108 -1.85 -0.83 15.47; C109 4.10 -0.24 16.80; F110 4.91 -0.51 15.75; F111 4.76 0.60 17.61; F112 3.89 -1.38 17.47; H113 1.63 -1.18 17.00; H128 1.32 2.43 14.63; H129 1.98 2.08 15.08", "the surface after the step": "N58 -0.22 1.35 12.24; N66 2.24 2.71 12.60; N70 2.37 -0.02 13.32; Si71 1.28 1.40 13.24; H128 0.84 1.70 14.61"}}], "rates": {"about": "Rates are by transition-state theory, from each named method's energies on r²SCAN+rVV10's structures, with a value for each temperature. The spread is the range of the methods' logarithms. rev-vdW-DF2 and optB88-vdW are close kin, so their agreement shows little. Gases are ideal, with their translation, rigid rotation, symmetry number and spin. Calculated vibrations are r²SCAN+rVV10's harmonic ones, of the whole molecule and of the surface's light atoms that it engages. A small imaginary one counts as real, and any under 50 cm⁻¹ is raised to that. Every site is taken to cover 0.2 nm², to match the calculated one, to ignore its neighbours and to trap each molecule that strikes it while it's empty. Desorption follows from that by detailed balance. “At once” marks a constant over kT/h, about 10¹³ s⁻¹, where this theory fails and no spread is given. A reaction's rate is how fast an unreacted site is converted for good, if that were its only reaction. A layer's group that leaves as a molecule counts as lost only once it's in the gas. The rate includes the wait for a molecule, so it can't exceed the collisions, and methods that all reach that limit may still differ on the barrier. Tunnelling, other conformers and a weakly bound molecule's free gliding are left out, so the spread isn't the whole error. These are single steps on an ideal face, and not rates of growth.", "celsius": [150, 250, 350, 450], "gas_pressure_Pa": 10, "log10_collisions_with_a_site_per_second": [5.3, 5.2, 5.2, 5.1], "the_whole_molecule": {"vibrations": "calculated", "entropy_of_adsorption_J_per_mol_K_at_250_C_and_1_bar": -58, "desorption": {"log10_prefactor_per_second_at_250_C": 12.0, "log10_rate_constant_per_second": {"r²SCAN+rVV10": [12.4, 12.3, 12.3, 12.2], "rev-vdW-DF2": [12.3, 12.3, 12.2, 12.2], "optB88-vdW": [12.0, 12.0, 12.0, 12.0], "HSE06-D3(BJ)": [12.3, 12.3, 12.2, 12.2], "ωB97M-V": [12.3, 12.2, 12.2, 12.1], "spread": [0.4, 0.3, 0.3, 0.2]}}, "log10_share_of_sites_taken_if_it_did_not_react": {"r²SCAN+rVV10": [-7.1, -7.1, -7.1, -7.1], "rev-vdW-DF2": [-7.1, -7.1, -7.1, -7.0], "optB88-vdW": [-6.7, -6.8, -6.8, -6.8], "HSE06-D3(BJ)": [-7.1, -7.1, -7.0, -7.0], "ωB97M-V": [-7.0, -7.0, -7.0, -7.0], "spread": [0.4, 0.3, 0.3, 0.3]}}, "reactions": [{"equation": "C₅HF₆O₂* + H₂ → Hhfac + H*", "vibrations": "calculated", "over_its_transition_state_from_the_bound_molecule": {"log10_prefactor_per_second_at_250_C": 8.9, "arrhenius_activation_energy_eV_at_250_C": {"r²SCAN+rVV10": 1.97, "rev-vdW-DF2": 1.93, "optB88-vdW": 2.02, "HSE06-D3(BJ)": 2.06, "ωB97M-V": 2.29}, "log10_rate_constant_per_second": {"r²SCAN+rVV10": [-14.7, -10.1, -7.1, -4.9], "rev-vdW-DF2": [-14.2, -9.7, -6.8, -4.6], "optB88-vdW": [-15.2, -10.6, -7.5, -5.2], "HSE06-D3(BJ)": [-15.7, -11.0, -7.8, -5.5], "ωB97M-V": [-18.4, -13.2, -9.6, -7.1], "spread": [4.2, 3.5, 2.8, 2.5]}}, "log10_reverse_rate_constant_per_second": {"r²SCAN+rVV10": [-3.2, -0.3, 1.7, 3.1], "rev-vdW-DF2": [-3.4, -0.5, 1.5, 3.0], "optB88-vdW": [-3.4, -0.4, 1.6, 3.0], "HSE06-D3(BJ)": [-5.3, -2.0, 0.3, 1.9], "ωB97M-V": [-5.7, -2.3, 0.0, 1.6], "spread": [2.5, 2.0, 1.7, 1.5]}, "desorption_of_its_by_product": {"log10_prefactor_per_second_at_250_C": 17.5, "arrhenius_activation_energy_eV_at_250_C": {"r²SCAN+rVV10": 0.58, "rev-vdW-DF2": 0.47, "optB88-vdW": 0.75, "HSE06-D3(BJ)": 0.51, "ωB97M-V": 0.64}, "log10_rate_constant_per_second": {"r²SCAN+rVV10": [10.5, 11.9, 12.8, "at once"], "rev-vdW-DF2": [11.9, 13.0, "at once", "at once"], "optB88-vdW": [8.5, 10.2, 11.4, 12.2], "HSE06-D3(BJ)": [11.4, 12.6, "at once", "at once"], "ωB97M-V": [9.9, 11.4, 12.3, 13.0], "spread": [3.4, 2.8, null, null]}}, "log10_chance_that_a_colliding_molecule_reacts_before_it_leaves": {"r²SCAN+rVV10": [-27.0, -22.5, -19.4, -17.1], "rev-vdW-DF2": [-26.5, -22.0, -19.0, -16.8], "optB88-vdW": [-27.2, -22.6, -19.5, -17.2], "HSE06-D3(BJ)": [-28.0, -23.2, -20.0, -17.7], "ωB97M-V": [-30.7, -25.4, -21.8, -19.2], "spread": [4.2, 3.4, 2.8, 2.4]}, "log10_rate_per_site_per_second": {"r²SCAN+rVV10": [-21.8, -17.3, -14.2, -12.0], "rev-vdW-DF2": [-21.2, -16.8, -13.8, -11.6], "optB88-vdW": [-21.9, -17.4, -14.3, -12.1], "HSE06-D3(BJ)": [-22.7, -18.0, -14.8, -12.5], "ωB97M-V": [-25.4, -20.2, -16.7, -14.1], "spread": [4.2, 3.4, 2.9, 2.5]}}]}, "run_times": ["r²SCAN+rVV10 relaxation, with the learned potential PET-MAD choosing the steps, 5 runs (114 to 129 atoms): 59 to 88 s each on 16 vCPUs (AMD EPYC, Intel Xeon).", "r²SCAN+rVV10 single point, with a search for lower electronic states, 8 runs (114 to 129 atoms): 87 to 302 s each on 16 vCPUs (AMD EPYC, Intel Xeon).", "r²SCAN+rVV10 relaxation of a molecule in the DFT code, with the learned potential PET-MAD choosing the steps, 2 runs (2 to 15 atoms): 11 to 133 s each on 8 vCPUs (AMD EPYC, Intel Xeon).", "r²SCAN+rVV10 single point of a molecule in the DFT code, with a search for lower electronic states, 2 runs (2 to 15 atoms): 14 to 80 s each on 8 vCPUs (AMD EPYC, Intel Xeon).", "search for the step's paths with the learned potential PET-MAD and D3(BJ) (129 atoms): 1,479 s on 32 vCPUs (AMD EPYC).", "r²SCAN+rVV10 search for saddles and their ends in the DFT code, with the learned potential PET-MAD choosing the steps (129 atoms): 484 s on 16 vCPUs (AMD EPYC).", "anneals by molecular dynamics, and relaxations with a learned potential, and not DFT (114 atoms): 46 s on one shared H100.", "rev-vdW-DF2 single point of a molecule in the DFT code, with a search for lower electronic states, 2 runs (2 to 15 atoms): 11 to 60 s each on 8 vCPUs (AMD EPYC).", "optB88-vdW single point of a molecule in the DFT code, with a search for lower electronic states, 2 runs (2 to 15 atoms): 9 to 60 s each on 8 vCPUs (AMD EPYC).", "HSE06-D3(BJ) single point of a molecule in the DFT code, with a search for lower electronic states (2 atoms): 13 s on 8 vCPUs (AMD EPYC).", "ωB97M-V single point of a molecule in the DFT code, with a search for lower electronic states (2 atoms): 33 s on 8 vCPUs (AMD EPYC).", "HSE06-D3(BJ) single point of a molecule in the DFT code, with a search for lower electronic states (15 atoms): 10 s on one H200.", "ωB97M-V single point of a molecule in the DFT code, with a search for lower electronic states (15 atoms): 16 s on one H200.", "rev-vdW-DF2 single point, with a search for lower electronic states (127 atoms): 66 s on 16 vCPUs (AMD EPYC).", "optB88-vdW single point, with a search for lower electronic states (127 atoms): 50 s on 16 vCPUs (AMD EPYC).", "HSE06-D3(BJ) single point, with a search for lower electronic states (127 atoms): 16 s on one H200.", "ωB97M-V single point, with a search for lower electronic states (127 atoms): 37 s on one H200.", "rev-vdW-DF2 single points on 4 structures in the DFT code, with a search for lower electronic states (129 atoms): 152 s on 16 vCPUs (AMD EPYC).", "optB88-vdW single points on 4 structures in the DFT code, with a search for lower electronic states (129 atoms): 125 s on 16 vCPUs (AMD EPYC).", "HSE06-D3(BJ) single points on 4 structures in the DFT code, with a search for lower electronic states (129 atoms): 62 s on one H200.", "ωB97M-V single points on 4 structures in the DFT code, with a search for lower electronic states (129 atoms): 113 s on one H200.", "r²SCAN+rVV10 force constants by finite differences in the DFT code, 8 runs (114 to 129 atoms): 102 to 781 s each on 16 vCPUs (AMD EPYC).", "r²SCAN+rVV10 force constants by finite differences in the DFT code, 2 runs (2 to 15 atoms): 23 to 1,378 s each on 8 vCPUs (AMD EPYC, Intel Xeon)."]}